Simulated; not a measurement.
{"formula": "Ca2Ag4Ga3Al", "space_group": "P-4m2", "property": "optical response and colour of a metal", "method": {"name": "r²SCAN", "program": "dft", "known_error": "In our tests on 21 metals, its reflectance near 633 nm missed the measured one by 4 percentage points in the median, but by 19 to 28 in copper, TiN and AuAl₂, and in an earlier test by 38 in VN."}, "notes": ["The spectrum is that of independent particles, without local fields or spin–orbit coupling. The free electrons' damping isn't calculated, but taken as 0.1 eV. The transitions between bands are smeared by 0.1 eV, and their lifetimes, which would smooth peaks and dips, are left out.", "A reflectance is a flat surface's at normal incidence, and the colour is that of its mirror reflection in daylight. They and ε are means over polarisations. The film is free-standing and has that mean ε, and the sunlight is AM1.5G. The sphere is far smaller than the wavelength, and a value for a range is a mean over photon energy.", "r²SCAN puts the filled d bands of Ag too high, so any transitions from them begin too low, in a true metal by some tenths of an eV.", "The lowest plasmon is taken as the first energy at which ε₁ rises through zero with an ε₂ under 2, or under 5 if that zero is sharp. The strongest peak of energy loss can lie far higher. Over 8 eV ε₁ often grazes zero, so the plasmon can be many eV wide, and another zero could have counted. Its energy hasn't been tested against measurement."], "values": {"unscreened_plasma_energy_of_free_electrons_eV": 6.33, "least_unscreened_plasma_energy_over_polarisations_eV": 5.82, "polarisation_of_plasmon_and_onset": "across c", "lowest_plasmon_eV": 11.18, "interband_onset_eV": null, "reflectance_percent": {"450 nm": 64, "550 nm": 76, "633 nm": 77, "650 nm": 77}, "permittivity_at_633_nm": {"ε1": -17, "ε2": 13}, "interband_ε2": {"0.5 eV": 55, "0.75 eV": 37, "1 eV": 22, "1.25 eV": 19, "1.5 eV": 15, "2 eV": 11, "3 eV": 4.7, "5 eV": 4.7}, "plasmonic_quality_−ε1/ε2_at_633_nm": 1.3, "colour_CIELAB": {"L*": 90, "a*": -4, "b*": 10, "C*": 11}, "sunlight_absorbed_by_an_opaque_piece_percent": 25, "daylight_through_a_10_nm_film_percent": 36, "width_of_hyperbolic_range_eV": 0.0, "absorption_of_a_small_sphere_in_water_um2_per_um3": {"400 to 700 nm": 31, "700 to 1350 nm": 3.9}, "mean_interband_ε2_from_800_to_2500_nm": 28}, "structure": {"cell": {"a": 4.254, "c": 11.288}, "sites": [["Ca", "2g", 0, 0.5, 0.249], ["Ag", "1a", 0, 0, 0], ["Ag", "1b", 0.5, 0.5, 0], ["Ag", "2g", 0, 0.5, 0.6372], ["Ga", "1c", 0.5, 0.5, 0.5], ["Ga", "2g", 0, 0.5, 0.8629], ["Al", "1d", 0, 0, 0.5]], "relaxed_in": "r²SCAN", "starting_structure": "a calculated one from the Alexandria database"}, "ground_state": {"method": "r²SCAN", "program": "dft", "energy_above_hull_meV_per_atom": 72, "magnetic_order": "none"}, "notes_on_the_results": {"notes": ["The free electrons' plasma energy is 6.33 eV (6.6 across c and 5.8 along c). The plasmon is given for light polarised across c, where the crystal conducts best. With the transitions between bands, the lowest plasmon lies at 11.18 eV, where that polarisation's ε₁ rises through zero and ε₂, with the free electrons' part, is 0.99.", "Up to 8 eV, the mean ε₂ of the transitions between bands has a local peak of 7.3 at 3.8 eV. For light polarised across c, the ε₂ of the transitions between bands is already over 1 at 0.3 eV, the lowest energy that is looked at, so no onset is given. A clear window, in which it stays under 1 just above the plasmon, is looked for only where the plasmon lies under 5 eV.", "At 633 nm, depending on the polarisation, it reflects 76% across c and 81% along c, a contrast of 6 points by the unrounded values.", "Between 0.5 and 5 eV, a small sphere of it in water absorbs with its most prominent peak at 2.80 eV, where its cross-section for each volume is 69 μm² per μm³ and ε is −3.0 + 3.5i for the polarisation that absorbs most. By 5 eV that cross-section has risen further, to 96. The sphere's plasmon needs ε₁ near −3.5 and a small ε₂.", "From 3.27 eV to 3.75 eV, ε₁ is negative for one polarisation and positive for another. But to count as hyperbolic it has to be larger in size than ε₂ in both, and no such range is 0.05 eV wide. Within that stretch it comes nearest at 3.48 eV, where ε is −2.4 + 6.6i across c and 1.0 + 7.2i along c."]}, "run_times": {"this_property": ["r²SCAN single point with independent-particle optics (10 atoms, 294 k-points, 147-point k-mesh for the optics, 142 bands, k·p interpolation between the k-points): 1.9 min on 4 vCPUs (AMD EPYC)."]}}